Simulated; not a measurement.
{"formula": "Sr2Ag3Ga4Al", "space_group": "P-4m2", "property": "plasma frequency and Fermi velocity", "method": {"name": "r²SCAN", "program": "The DFT code and BoltzTraP2 26.3.1", "known_error": "In our tests on 28 metals, its plasma frequencies missed the measured ones by 13% in the median and were mostly too high, most of all in the magnets Fe and FeSn, at 1.7 and 2.6 times the measured."}, "notes": ["BoltzTraP2 interpolated the bands from 252 irreducible k-points. The sums over the Fermi surface are at 300 K, without spin–orbit coupling. The plasma frequency is Drude's, unscreened. All electrons are taken to have one mean free path λ, which isn't calculated. Correlations that make electrons heavier are left out."], "structure": {"cell": {"a": 4.389, "c": 11.195}, "sites": [["Sr", "2g", 0, 0.5, 0.2503], ["Ag", "1a", 0, 0, 0], ["Ag", "2g", 0, 0.5, 0.6335], ["Ga", "1c", 0.5, 0.5, 0.5], ["Ga", "1d", 0, 0, 0.5], ["Ga", "2g", 0, 0.5, 0.867], ["Al", "1b", 0.5, 0.5, 0]], "relaxed_in": "r²SCAN", "starting_structure": "a calculated one from the Alexandria database"}, "values": {"plasma_frequency_eV": 5.25, "rms_fermi_velocity_1e5_m_per_s": 7.47, "resistivity_times_mean_free_path_1e-16_ohm_m2": 13.8, "lowest_plasma_frequency_eV": 3.95, "highest_plasma_frequency_eV": 5.79, "resistivity_times_mean_free_path_along_best_axis_1e-16_ohm_m2": 11.1, "resistivity_times_mean_free_path_along_worst_axis_1e-16_ohm_m2": 26.7}, "ground_state": {"method": "r²SCAN", "program": "dft", "energy_above_hull_meV_per_atom": 42, "magnetic_order": "none"}, "notes_on_the_results": {"notes": ["The plasma frequency is 5.79 eV in the ab plane and 3.95 along c, with a root mean square of 5.25. On their own k-mesh, these sums have 0.41 states per eV and atom at the Fermi level.", "The resistivity times λ is 11.1 × 10⁻¹⁶ Ω m² in the ab plane and 26.7 along c, with a harmonic mean of 13.8."]}, "run_times": {"this_property": ["r²SCAN single point with band energies (10 atoms, 196 k-points, bands at 50 k-points): 26 s on 4 vCPUs (AMD EPYC).", "r²SCAN single point with band energies, 4 runs (10 atoms, 196 k-points): from 13 s (bands at 105 k-points) to 34 s (bands at 320 k-points) on 16 vCPUs (AMD EPYC), summing to 90 s.", "BoltzTraP2, band interpolation and Boltzmann transport, 3 runs (10 atoms, 6 bands): from 6 s (50 irreducible k-points) to 8 s (105 irreducible k-points) on 4 vCPUs (AMD EPYC), summing to 20 s.", "Together these used 27 vCPU-minutes."]}}